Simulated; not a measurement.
{"formula": "BaFe2OS2", "space_group": "Pmmn", "property": "magnetic ground state among collinear orders", "method": {"name": "r²SCAN", "program": "dft", "known_error": "On insulators without a U in our tests, it told rightly whether a magnet has a net moment or is an antiferromagnet in 124 of 135, missed measured ordered moments by 0.4 μB on average, and gave an order to 9 of 22 that really have none. Its competing phases and elements may have used one too. Put on one zero, their energies agreed within 0.13 meV per atom in nine of ten, but about one magnetic run in fifty ended in another state."}, "notes": ["The moments are spins alone, and a site's is that within a sphere whose radius is about 0.4 of its atom's shortest bond.", "r²SCAN puts the magnetic metals Cr, Fe and Co too low in energy beside many of their compounds, so this crystal's energy above the hull may be too high."], "caution": "Some of these results are doubtful; see the notes after them.", "structure": {"origin_choice": 2, "cell": {"a": 3.956, "b": 9.447, "c": 6.528}, "sites": [["Ba", "2a", 0.25, 0.25, 0.011], ["Fe", "4e", 0.25, 0.5729, 0.3872], ["O", "2b", 0.25, 0.75, 0.2607], ["S", "4e", 0.25, 0.5405, 0.7374]], "relaxed_in": "r²SCAN", "starting_structure": "a calculated one from the Materials Project"}, "values": {"magnetic_order": "antiferromagnetic", "kind_of_order_is_decided_in_this_method": true, "net_moment_μB_per_formula_unit": 0.0, "site_moments_μB": {"Fe": [2.94, -2.94], "S": [0.05, -0.05]}, "list_of_orders": [{"order": "spins opposed in none of the Fe–Fe pairs at 2.73 Å, all at 3.49 Å, all at 6.02 Å and none at 6.64 Å", "energy_meV_per_magnetic_atom": -64}, {"order": "spins opposed in none of the Fe–Fe pairs at 2.73 Å, all at 3.49 Å, all at 6.02 Å and all at 6.64 Å", "energy_meV_per_magnetic_atom": -61}, {"order": "the ground state's order (spins opposed in half of the Fe–Fe pairs at 2.73 Å, all at 3.49 Å, all at 6.02 Å and none at 6.64 Å)", "energy_meV_per_magnetic_atom": -51}, {"order": "spins opposed in half of the Fe–Fe pairs at 2.73 Å, all at 3.49 Å, none at 6.02 Å and none at 6.64 Å", "energy_meV_per_magnetic_atom": -51}, {"order": "parallel spins", "energy_meV_per_magnetic_atom": 0}, {"order": "spins opposed in all of the Fe–Fe pairs at 2.73 Å, all at 3.49 Å, all at 6.02 Å and none at 6.64 Å", "energy_meV_per_magnetic_atom": 23}]}, "ground_state": {"method": "r²SCAN", "program": "dft", "energy_above_hull_meV_per_atom": 16}, "notes_on_the_results": {"notes": ["By their coarse meshes of k-points, the list's energies can be several meV off.", "Spins are opposed in half of the Fe–Fe pairs at 2.82 Å and in all at 3.35 Å.", "This is the lowest state found from 18 collinear starts. The list's distances and energies, per Fe, are from rougher runs with fewer k-points, on the structure relaxed from parallel spins. With the two compared states relaxed and with the full k-points, this state lies 96 meV per Fe below parallel spins. The order that is lowest in the list ends 23 meV per Fe above this one. The list leaves out further states, from −49 up. In the list, the states at −64 and 0 are metals.", "In its magnetic order, a distortion strains the crystal by up to 0.8% and shifts atoms by up to 0.04 Å, which is averaged out in the structure that is given.", "Without a U, the gap in r²SCAN of a compound with moments on an open d shell can be several times too narrow."]}}